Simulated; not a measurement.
{"step": "Ir(EtCp)(cod)* → Ir(cyclo[CH2CH2CHCHCH2CHCHCH])(EtCp)* + H*", "abbreviations": {"EtCp": "ethylcyclopentadienyl, C7H9", "cod": "1,5-cyclooctadiene, C8H12"}, "face": "IrAl(110)", "about": "Part of a network of reactions for the thermal atomic layer deposition of IrAl on itself. The slab was cut from the crystal at rev-vdW-DF2's lattice (a = 3.006 Å), and is 6.5 Å thick, with its lowest 50% of atoms held and Al and Ir outermost. In rev-vdW-DF2 it had the lowest surface energy, by only 1 to 3%, of 8 endings of 5 low-index faces that aren't polar, each in its smallest cell, at chemical potentials midway between those of the film's equilibria with its two neighbouring solids. In rev-vdW-DF2's tests of this slab with Cl, CO and an adatom, a finer k-mesh than the energies' moved an energy of adsorption by up to 0.04 eV (2.2%), a wider cell (where the site was the same) by 0.02 eV (1.0%), and more held layers by 0.08 eV (4.1%), where the percentages are of those energies' mean size.", "method": "Plane-wave PAW DFT in our DFT code. rev-vdW-DF2 made the structures and vibrations, from starts that learned potentials proposed, and r²SCAN+rVV10, optB88-vdW and RPBE are single points on those structures. optB88-vdW is close kin to rev-vdW-DF2, so their agreement shows little, and RPBE has no dispersion, so it binds large fragments too weakly. A star marks what is adsorbed. Each fragment is alone in its cell on a clean face, where a film that grows is crowded and rough. Energies are electronic, with no zero-point energy unless they say so. The slab is Al56Ir56, with its lowest 56 atoms held, in a cell of 1.79 nm² by 27.5 Å, with a dipole correction. Its k-mesh is 2×2 shifted for structures and 2×2 shifted for energies, which are extrapolated from a Gaussian smearing of 0.2 eV. Each energy had a search for lower electronic states. rev-vdW-DF2's also tested for a magnet, and the other methods have spin only where it found one. Wavenumbers are with the slab held still, so by the reduced mass the stretch of a bond to one of its atoms is too low, by up to about half where that atom is much the lighter. Reactants and products are each at their lowest found, and apart, from runs that aren't among those timed here. For a metal complex that any cycle doses, a whole silane, H2, O2, O3 and N2O, that is only among the forms in which it lands from the gas. Free molecules and solids were relaxed in rev-vdW-DF2 too, in cells and meshes of their own, and each method has one cutoff for them and the slab. Atoms count as bonded within 1.22 times the sum of their covalent radii plus 0.1 Å, and hollows of different stacking aren't told apart.", "search": "The learned potential PET-MAD began 18 scans and 40 guesses with the bonds half made, and refined the lowest, which it also tried at 24 other places. Another learned potential climbed from 32 copies of the lowest tops. DFT tried 4 of the lowest paths, and a lower one may exist. Moves between sites and conformers are taken to be faster than the step. One calculator jumped between all these structures, which is the likely cause of any warning on its trajectory's energy.", "known_errors": ["Against 15 barriers of small molecules on Ru, Rh, Ir and NiAl, derived from measurements (three are those of functionals that match molecular beams, one of them RPBE), the mean absolute error was 0.41 eV (46% of the mean size) in rev-vdW-DF2, 0.50 (55%) in r²SCAN+rVV10, 0.35 (39%) in optB88-vdW and 0.16 (18%) in RPBE. On average rev-vdW-DF2 put the 7 from the gas 0.56 eV (77%) too low, the 5 splittings on the surface 0.29 eV (31%) too low and the 3 recombinations 0.28 eV (22%) too high. In rev-vdW-DF2, 29 differences between them of over 0.2 eV (0.87 on average) were 58% off, and 86% had the right sign. So rev-vdW-DF2 missed our pass mark (0.2 eV and 25%, with differences under 50% off and 85% right in sign). RPBE met it. Trends between faces are barely tested. No measured case had a halogen, a precursor or a large ligand, or was on Mo or a silicide.", "In all 26 whole reactions that were checked against tabulated enthalpies (of metal halides, carbonyls and RuO₄), all four methods put the way from the gaseous precursor to the film too far uphill, by a mean 1.6 to 1.9 eV a molecule (47% to 57% of the mean size). Their spread doesn't show this error, and how it's shared among the steps is unknown.", "A random 162 steps were searched again on PET-MAD alone, about three times as hard and from another seed. In rev-vdW-DF2 its top was over 0.1 eV lower (about 14% of a typical barrier) in 24, and that much higher in 11. Only 10 of the lower ones were converged saddles that lead to the products, and those were at most 0.5 eV lower.", "As a test of the program alone, VASP made r²SCAN+rVV10 single points on the same structures for 1099 steps of smaller fragments without spin. Its barriers differed from our DFT code's by a mean 0.004 eV (0.6% of their mean size), and by at most 0.03."], "outcome": "The top is a saddle that was converged on DFT's forces, with a negative curvature along its mode. DFT relaxations from its two sides gave the structures before and after it. Those could stop at 0.05 eV/Å, so either may be a shelf and no true minimum.", "top_above_the_reactants_eV": {"rev-vdW-DF2": 0.48, "r²SCAN+rVV10": 0.39, "optB88-vdW": 0.6, "RPBE": 0.61, "range": "0.22 eV, 42% of their mean size (0.21 eV without RPBE)"}, "top_above_the_free_molecule_eV": {"rev-vdW-DF2": -0.49, "r²SCAN+rVV10": -0.76, "optB88-vdW": -0.54, "RPBE": 1.08, "range": "1.84 eV, 256% of their mean size (0.27 eV without RPBE)", "signs": "differ, but only by RPBE's"}, "reaction_energy_eV": {"rev-vdW-DF2": -1.5, "r²SCAN+rVV10": -1.84, "optB88-vdW": -1.13, "RPBE": 0.05, "range": "1.89 eV, 167% of their mean size (0.71 eV without RPBE)", "signs": "differ, but only by RPBE's"}, "rates": {"about": "By transition-state theory, at kT/h over the highest in free energy of the top and the two sides, with no tunnelling, diffusion or count of equivalent paths. Where two fragments meet, a constant is per site, and is to be multiplied by both coverages. The adsorbate's atoms vibrate harmonically on a rigid slab, with imaginary modes and those under 50 cm⁻¹ raised to that, which understates the entropy of what is loosely bound.", "°C": [200, 300, 400], "forward": {"rev-vdW-DF2_zero_point_change_to_the_top_eV": -0.1, "rev-vdW-DF2_prefactor_over_the_top_at_300_°C_per_s": "4.9e+12", "log10_rate_constant_per_s": {"rev-vdW-DF2": [8.6, 9.3, 9.9], "r²SCAN+rVV10": [9.5, 10.1, 10.6], "optB88-vdW": [7.4, 8.4, 9.1], "RPBE": [7.3, 8.3, 9.0], "range": [2.2, 1.8, 1.6], "range_without_RPBE": [2.1, 1.7, 1.5]}}, "backward": {"rev-vdW-DF2_zero_point_change_to_the_top_eV": 0.06, "rev-vdW-DF2_prefactor_over_the_top_at_300_°C_per_s": "1.2e+14", "log10_rate_constant_per_s": {"rev-vdW-DF2": [-7.8, -3.9, -1.2], "r²SCAN+rVV10": [-10.4, -6.1, -3.1], "optB88-vdW": [-5.1, -1.7, 0.7], "RPBE": [7.4, 8.6, 9.5], "range": [17.8, 14.7, 12.6], "range_without_RPBE": [5.3, 4.4, 3.8]}}, "from_the_gas": {"about": "Of an ideal gas that is trapped at every collision, and then either leaves or takes this step, on 15 sites a nm².", "collisions_per_site_and_s_at_10_Pa": [4100.0, 3700.0, 3400.0], "log10_chance_per_collision": {"rev-vdW-DF2": [-0.1, -0.5, -0.9], "r²SCAN+rVV10": [0.0, 0.0, 0.0], "optB88-vdW": [0.0, -0.2, -0.6], "RPBE": [-16.0, -14.1, -12.6], "range": [16.0, 14.1, 12.6], "range_without_RPBE": [0.1, 0.5, 0.9]}}}, "in_rev-vdW-DF2": {"apart": {"Ir(EtCp)(cod)*": "no bond to the slab", "Ir(cyclo[CH2CH2CHCHCH2CHCHCH])(EtCp)*": "Ir to 2 Al and 2 Ir; C to 1 Ir (×5)", "H*": "H to 1 Ir"}, "along_the_path": {"before": {"eV_against_the_top_on_the_structures_mesh": -0.47, "parting_C35–H37_Å": 1.17, "bonded": "no bond to the slab"}, "top": {"eV_against_the_top_on_the_structures_mesh": 0.0, "parting_C35–H37_Å": 1.64, "bonded": "H to 1 Ir"}, "after": {"eV_against_the_top_on_the_structures_mesh": -0.31, "parting_C35–H37_Å": 2.32, "bonded": "C to 1 Ir; H to 1 Ir"}}, "at_the_top": {"bonds_to_the_slab_Å": {"H37–Ir(s)": [1.63]}, "own_bonds_Å": {"C2–C6": 1.52, "Ir1–C9": 2.32, "C6–C9": 1.5, "Ir1–C10": 2.23, "C9–C10": 1.44, "Ir1–C12": 2.22, "C10–C12": 1.43, "Ir1–C14": 2.2, "C12–C14": 1.44, "Ir1–C16": 2.29, "C9–C16": 1.43, "C14–C16": 1.44, "Ir1–C18": 2.12, "Ir1–C20": 2.12, "C18–C20": 1.45, "C20–C22": 1.52, "C22–C25": 1.54, "Ir1–C28": 2.12, "C25–C28": 1.52, "Ir1–C30": 2.15, "C28–C30": 1.44, "C30–C32": 1.52, "C18–C35": 1.48, "C32–C35": 1.54}, "bader_charge_e": 0.03, "bader_charges_e": {"Ir1": 0.55, "C2": 0.02, "C6": 0.06, "C9": -0.06, "C10": -0.11, "C12": -0.09, "C14": -0.12, "C16": -0.09, "C18": -0.14, "C20": -0.11, "C22": 0.04, "C25": 0.06, "C28": -0.08, "C30": -0.1, "C32": 0.05, "C35": -0.05}, "work_function_eV": {"clean": 5.18, "with_it": 4.21}, "d_band_centre_of_the_bonded_atoms_when_clean_eV": -1.7, "largest_move_of_a_slab_atom_Å": 0.16, "wavenumbers_cm-1": "645i 20 28 36 43 48 66 79 105 119 155 160 198 229 240 247 261 299 310 320 334 368 378 404 420 430 503 522 575 577 583 606 623 667 702 764 780 786 798 809 817 826 853 861 873 878 892 910 920 945 970 974 989 1003 1006 1013 1027 1035 1045 1060 1063 1094 1141 1152 1184 1186 1210 1213 1221 1245 1264 1268 1300 1307 1318 1333 1339 1346 1352 1361 1379 1383 1403 1412 1421 1431 1432 1444 1448 1463 2051 2795 2895 2898 2919 2922 2922 2938 2956 2971 2975 2986 2989 2997 3005 3025 3032 3120 3128 3151 3156", "structure_Å": "Ir1 0.00 0.00 4.83; C2 -1.90 -3.37 3.63; H3 -2.45 -3.77 4.50; H4 -2.31 -2.38 3.39; H5 -2.09 -4.03 2.77; C6 -0.40 -3.28 3.91; H7 0.14 -3.02 2.98; H8 -0.01 -4.28 4.19; C9 -0.02 -2.32 4.99; C10 1.31 -1.78 5.19; H11 2.17 -2.01 4.57; C12 1.30 -0.94 6.36; H13 2.16 -0.44 6.80; C14 -0.06 -0.90 6.83; H15 -0.41 -0.37 7.71; C16 -0.85 -1.77 6.01; H17 -1.91 -1.97 6.13; C18 -0.23 0.19 2.73; H19 -0.08 -0.79 2.25; C20 0.97 0.88 3.17; H21 1.90 0.35 2.92; C22 1.11 2.40 3.21; H23 0.53 2.85 2.38; H24 2.15 2.67 3.00; C25 0.69 2.97 4.58; H26 0.23 3.98 4.46; H27 1.59 3.12 5.19; C28 -0.23 2.04 5.34; H29 -0.21 2.18 6.43; C30 -1.48 1.56 4.80; H31 -2.29 1.33 5.50; C32 -1.93 1.94 3.40; H33 -3.02 2.10 3.37; H34 -1.47 2.90 3.09; C35 -1.55 0.80 2.44; H36 -2.35 0.04 2.42; H37 -2.02 1.89 1.32; Ir(s) -1.67 1.13 -0.08"}}, "notes": ["Ir(EtCp)(cod)* is taken as it lands from the gas, with no full bond from its Ir to the slab. A form with one may be much lower, and may be the one in which it lands on another face.", "Whatever has over nine atoms other than H is in a wider cell than the rest. Each energy is taken against its own cell's clean slab.", "In RPBE the reactant lies above the free molecule at this structure, so that method's rates here mean little."], "run_times": ["a search for a fragment's poses with the learned potential PET-MAD (149 atoms): 1,250 s on 16 vCPUs (AMD EPYC).", "a search for a step's saddles with the learned potential PET-MAD (149 atoms): 2,600 s on 16 vCPUs (AMD EPYC).", "rev-vdW-DF2 search for a saddle and its ends in our DFT code, with the learned potential PET-MAD choosing the steps, 2 runs (149 atoms): 1,123 to 8,266 s each on 16 vCPUs (AMD EPYC, Intel Xeon).", "rev-vdW-DF2 relaxation of a slab in our DFT code (112 atoms): 81 s on 16 vCPUs (AMD EPYC).", "rev-vdW-DF2 single point on a slab in our DFT code, with a search for lower electronic states, 3 runs (112 to 149 atoms): 55 to 534 s each on 16 vCPUs (AMD EPYC).", "r²SCAN+rVV10 single point on a slab in our DFT code, with a search for lower electronic states, 2 runs (112 to 149 atoms): 202 to 206 s each on 16 vCPUs (AMD EPYC).", "optB88-vdW single point on a slab in our DFT code, with a search for lower electronic states, 2 runs (112 to 149 atoms): 74 to 88 s each on 16 vCPUs (AMD EPYC).", "RPBE single point on a slab in our DFT code, with a search for lower electronic states, 2 runs (112 to 149 atoms): 48 to 131 s each on 16 vCPUs (AMD EPYC, Intel Xeon).", "searches for saddles and their ends with a learned potential, and not DFT (149 atoms): 35 s on one shared H100.", "rev-vdW-DF2 force constants of an adsorbate by finite differences in our DFT code, 7 runs (149 atoms): 906 to 4,794 s each on 16 vCPUs (AMD EPYC, Intel Xeon)."]}